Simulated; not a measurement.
{"material": "amorphous Nb₀.₆Ta₀.₄O₂.₅ on Ge", "family": "amorphous insulators on silicon, germanium and other cubic channels", "design": {"channel": "Ge", "host": "Nb", "guest": "Ta", "share": 0.4, "nitrogen": 0}, "what": "one periodic stack of amorphous Nb₀.₆Ta₀.₄O₂.₅ and Ge(001), with two interfaces", "formula": "Nb20Ta14Ge88O101", "method": "A stack is periodic, with two abrupt interfaces on Ge(001), and has no native oxide, interlayer, hydrogen or fixed charge. The insulator has just enough extra anions to take the electrons of the faces' cut bonds. The insulator was melted and quenched between the faces by the learned potential PET-MAD, with every mass set to 25 u, under restraints that keep the channel whole, its back bonds free of anions, the anions apart and the film unpolarised. Then r²SCAN relaxed it for up to about eight steps at one k-point, with the channel's inner planes held, and lined up the two sides by the potentials at their atoms. The insulator's edges are medians over 6 cells of the glass alone, which PET-MAD quenched and r²SCAN relaxed. They are from PBE0 with 1/ε∞ of exact exchange, in one snapshot of PET-MAD's zero-point and 300 K vibrations. The channel's edges are HSE06's at r²SCAN's lattice, with the valence edge raised as spin–orbit coupling raises r²SCAN's. The code is our DFT code, but for the channel's lattice and spin–orbit shift and the glass's ε∞, which are VASP's.", "check_against_measurements": {"summary": "This method failed its check, against internal photoemission from one group on 12 channels and photoemission from seven groups on silicon. Between channels, a change in the insulator's conduction edge over the channel's valence edge was 0.68 eV off (root mean square), where 0.5 was allowed and predicting no change gives 0.70. A change of insulator was 0.69 eV off for electrons, against 0.64, and 0.87 for holes, against 0.92. Without silica, both were about twice as far off as predicting no change. Against internal photoemission, the conduction edges of insulators other than silica lay 0.5 eV too low on silicon, on average, and 0.5 eV too high on germanium. Barriers for holes were 0.7 eV too high on average, and Al₂O₃'s and HfO₂'s on silicon 0.9 to 2.3 eV too high. Nine of the alloy channels weren't compared, SiGe among them. The channel's gap, which the barrier for electrons subtracts, is unchecked, as are the density, the permittivity and the bonds.", "properties": {}}, "caveats": ["The potential feels no long-range field, and it sets where the ions near the interface end up, and so the interface's dipole. Melting eight pairs again in r²SCAN moved their mean barriers by up to 0.7 eV, and the standard errors leave that out.", "A stack has a gap if r²SCAN gives it over 0.3 eV at its one k-point. The others are averaged in, and the mean is unsound if they are the majority.", "By our own rule, a cell is partly crystallised if its cations' strongest Bragg peak is over half a perfect crystal's. Glassy ones have 0.15 to 0.4 of it, and some lie between.", "The hybrid's gaps of these glasses can miss those of real films by about 2 eV either way. Silica's is 9.9 eV against a measured 8.9 (Afanas'ev and Stesmans, 2000)."], "this_stack": {"electron_barrier_ev": 1.624, "hole_barrier_ev": 2.813, "r2scan_gap_at_one_k_point_ev": 0.414}, "mean_of_all_stacks": {"electron_barrier_ev": 1.093, "hole_barrier_ev": 3.344, "percent_with_a_gap": 100.0}, "partly_crystallised": false, "strongest_bragg_peak_of_the_cations": 0.204, "mean_atom_of_the_channel_faces": {"bonds_to_insulator_anions": 2.062, "bonds_to_insulator_cations": 0.0, "bonds_along_the_face": 0.0, "share_with_under_four_bonds": 0.062}, "largest_force_left_ev_angstrom": 0.121, "quench_ps": 13.8, "structure_from_learned_potential": {"lattice_angstrom": [[11.361, 0.0, 0.0], [0.0, 11.361, 0.0], [0.0, 0.0, 36.594]], "sites_fractional": [["Ge", 0.0299, 0.0369, 0.3851], ["Ge", 0.2404, 0.2449, 0.388], ["Ge", 0.9825, 0.4729, 0.3835], ["Ge", 0.2837, 0.7718, 0.387], ["Ge", 0.4796, 0.9915, 0.3908], ["Ge", 0.7645, 0.2787, 0.3857], ["Ge", 0.5069, 0.5092, 0.402], ["Ge", 0.7236, 0.732, 0.39], ["Ge", 0.1274, 0.3702, 0.346], ["Ge", 0.3728, 0.1275, 0.3493], ["Ge", 0.1319, 0.8795, 0.3506], ["Ge", 0.3881, 0.6179, 0.3515], ["Ge", 0.613, 0.3884, 0.3514], ["Ge", 0.8762, 0.1323, 0.3486], ["Ge", 0.6217, 0.8783, 0.3514], ["Ge", 0.8721, 0.6284, 0.3509], ["Ge", 0.999, 0.2507, 0.3087], ["Ge", 0.2526, 0.0006, 0.3102], ["Ge", 0.0017, 0.7529, 0.3127], ["Ge", 0.2531, 0.5046, 0.3116], ["Ge", 0.5024, 0.2516, 0.312], ["Ge", 0.7505, 0.0004, 0.3123], ["Ge", 0.5008, 0.7511, 0.3113], ["Ge", 0.7487, 0.5015, 0.3115], ["Ge", 0.125, 0.125, 0.2716], ["Ge", 0.375, 0.375, 0.2716], ["Ge", 0.125, 0.625, 0.2716], ["Ge", 0.375, 0.875, 0.2716], ["Ge", 0.625, 0.125, 0.2716], ["Ge", 0.875, 0.375, 0.2716], ["Ge", 0.625, 0.625, 0.2716], ["Ge", 0.875, 0.875, 0.2716], ["Ge", 0.0, 0.0, 0.2328], ["Ge", 0.25, 0.25, 0.2328], ["Ge", 0.0, 0.5, 0.2328], ["Ge", 0.25, 0.75, 0.2328], ["Ge", 0.5, 0.0, 0.2328], ["Ge", 0.75, 0.25, 0.2328], ["Ge", 0.5, 0.5, 0.2328], ["Ge", 0.75, 0.75, 0.2328], ["Ge", 0.125, 0.375, 0.194], ["Ge", 0.375, 0.125, 0.194], ["Ge", 0.125, 0.875, 0.194], ["Ge", 0.375, 0.625, 0.194], ["Ge", 0.625, 0.375, 0.194], ["Ge", 0.875, 0.125, 0.194], ["Ge", 0.625, 0.875, 0.194], ["Ge", 0.875, 0.625, 0.194], ["Ge", 0.0, 0.25, 0.1552], ["Ge", 0.25, 0.0, 0.1552], ["Ge", 0.0, 0.75, 0.1552], ["Ge", 0.25, 0.5, 0.1552], ["Ge", 0.5, 0.25, 0.1552], ["Ge", 0.75, 0.0, 0.1552], ["Ge", 0.5, 0.75, 0.1552], ["Ge", 0.75, 0.5, 0.1552], ["Ge", 0.125, 0.125, 0.1164], ["Ge", 0.375, 0.375, 0.1164], ["Ge", 0.125, 0.625, 0.1164], ["Ge", 0.375, 0.875, 0.1164], ["Ge", 0.625, 0.125, 0.1164], ["Ge", 0.875, 0.375, 0.1164], ["Ge", 0.625, 0.625, 0.1164], ["Ge", 0.875, 0.875, 0.1164], ["Ge", 0.0028, 0.9973, 0.0764], ["Ge", 0.2602, 0.2446, 0.0765], ["Ge", 0.9983, 0.5026, 0.0779], ["Ge", 0.2479, 0.7562, 0.0757], ["Ge", 0.4927, 0.005, 0.0766], ["Ge", 0.7516, 0.2512, 0.0774], ["Ge", 0.4961, 0.5027, 0.0755], ["Ge", 0.7462, 0.7576, 0.0756], ["Ge", 0.1409, 0.3873, 0.0432], ["Ge", 0.3943, 0.1403, 0.0324], ["Ge", 0.1336, 0.889, 0.034], ["Ge", 0.374, 0.6344, 0.0362], ["Ge", 0.6303, 0.3793, 0.0386], ["Ge", 0.8853, 0.1323, 0.0397], ["Ge", 0.619, 0.8877, 0.0363], ["Ge", 0.882, 0.6365, 0.0392], ["Ge", 0.0297, 0.2545, 0.0063], ["Ge", 0.2732, 0.003, 0.9904], ["Ge", 0.0211, 0.7413, 0.9988], ["Ge", 0.2267, 0.5295, 0.9989], ["Ge", 0.5496, 0.2719, 0.9855], ["Ge", 0.7342, 0.0415, 0.0016], ["Ge", 0.4811, 0.7711, 0.9954], ["Ge", 0.7407, 0.5268, 0.0025], ["O", 0.1021, 0.2516, 0.646], ["O", 0.9443, 0.973, 0.4197], ["O", 0.2814, 0.4556, 0.9601], ["O", 0.4508, 0.5457, 0.9176], ["Nb", 0.4863, 0.8878, 0.8409], ["Nb", 0.9105, 0.3895, 0.9336], ["Nb", 0.6091, 0.5911, 0.9342], ["O", 0.3798, 0.8486, 0.8052], ["O", 0.1534, 0.7017, 0.6825], ["O", 0.9488, 0.3395, 0.5963], ["Nb", 0.0871, 0.732, 0.7303], ["O", 0.1588, 0.4667, 0.5645], ["Ta", 0.9296, 0.1727, 0.5832], ["Ta", 0.8774, 0.8904, 0.4597], ["Nb", 0.631, 0.2257, 0.5692], ["O", 0.6863, 0.7031, 0.9081], ["O", 0.8402, 0.313, 0.674], ["Ta", 0.9855, 0.8918, 0.5326], ["O", 0.5687, 0.3759, 0.9466], ["O", 0.8522, 0.8269, 0.5107], ["Ta", 0.4284, 0.3861, 0.6201], ["O", 0.9873, 0.7516, 0.4527], ["O", 0.959, 0.077, 0.7038], ["Nb", 0.6729, 0.2643, 0.671], ["Nb", 0.1924, 0.6331, 0.5536], ["O", 0.6634, 0.1193, 0.6816], ["O", 0.4725, 0.5302, 0.8365], ["O", 0.625, 0.6226, 0.4036], ["O", 0.1227, 0.6335, 0.9811], ["O", 0.6748, 0.3222, 0.7279], ["O", 0.9548, 0.0077, 0.5667], ["O", 0.5132, 0.0035, 0.9461], ["O", 0.5115, 0.331, 0.6605], ["Nb", 0.9504, 0.9568, 0.7373], ["O", 0.5196, 0.3518, 0.7862], ["O", 0.3361, 0.6486, 0.5415], ["O", 0.9338, 0.0187, 0.7902], ["O", 0.6414, 0.3237, 0.8405], ["O", 0.2127, 0.608, 0.8978], ["O", 0.7816, 0.909, 0.8964], ["O", 0.3215, 0.3278, 0.4162], ["Nb", 0.3575, 0.5999, 0.8713], ["O", 0.7909, 0.8672, 0.824], ["O", 0.0485, 0.3053, 0.715], ["Ta", 0.7487, 0.9978, 0.795], ["Nb", 0.9477, 0.8916, 0.9159], ["O", 0.6133, 0.6144, 0.9888], ["Ta", 0.6675, 0.3251, 0.8936], ["O", 0.771, 0.5116, 0.9549], ["O", 0.3737, 0.9728, 0.8759], ["O", 0.8452, 0.3882, 0.8747], ["O", 0.7624, 0.015, 0.4714], ["O", 0.5195, 0.3618, 0.578], ["Nb", 0.3826, 0.3705, 0.9277], ["O", 0.0217, 0.5782, 0.8475], ["O", 0.6081, 0.1983, 0.5053], ["O", 0.2478, 0.4759, 0.6957], ["O", 0.0175, 0.0357, 0.9272], ["O", 0.6883, 0.2558, 0.6176], ["O", 0.9072, 0.7436, 0.8835], ["Ta", 0.8969, 0.4689, 0.834], ["Nb", 0.6463, 0.1264, 0.4633], ["O", 0.7341, 0.1668, 0.7886], ["O", 0.0936, 0.2027, 0.57], ["O", 0.7962, 0.1939, 0.5537], ["O", 0.2658, 0.6421, 0.8271], ["O", 0.1247, 0.1819, 0.975], ["O", 0.7686, 0.8024, 0.4307], ["O", 0.2732, 0.2493, 0.9134], ["O", 0.8101, 0.4195, 0.7917], ["O", 0.1666, 0.9075, 0.8231], ["O", 0.5298, 0.0503, 0.4335], ["O", 0.2553, 0.7343, 0.7482], ["Nb", 0.6654, 0.0109, 0.9206], ["O", 0.3992, 0.7579, 0.8838], ["O", 0.0941, 0.8114, 0.906], ["Ta", 0.2163, 0.5877, 0.6493], ["O", 0.4958, 0.2998, 0.8878], ["O", 0.937, 0.8039, 0.7166], ["O", 0.1318, 0.1376, 0.4043], ["O", 0.9444, 0.8033, 0.9616], ["O", 0.2911, 0.3115, 0.6101], ["Nb", 0.1035, 0.6421, 0.4539], ["O", 0.0493, 0.5176, 0.4251], ["Ta", 0.0624, 0.0272, 0.829], ["O", 0.3552, 0.8677, 0.9784], ["O", 0.0478, 0.5627, 0.7341], ["O", 0.5885, 0.9898, 0.8142], ["O", 0.7677, 0.9455, 0.7488], ["O", 0.3804, 0.88, 0.4053], ["O", 0.7826, 0.2881, 0.9313], ["O", 0.0173, 0.9615, 0.4886], ["O", 0.2311, 0.7093, 0.4286], ["Nb", 0.1167, 0.3451, 0.5977], ["O", 0.132, 0.5975, 0.5003], ["O", 0.5036, 0.7518, 0.9476], ["O", 0.784, 0.985, 0.9592], ["O", 0.2581, 0.0208, 0.941], ["O", 0.9673, 0.9698, 0.8636], ["O", 0.0671, 0.7296, 0.7839], ["Ta", 0.1397, 0.1578, 0.9216], ["O", 0.9806, 0.5417, 0.9233], ["Nb", 0.6799, 0.3193, 0.7774], ["Ta", 0.4668, 0.3658, 0.8378], ["O", 0.7115, 0.2307, 0.4293], ["O", 0.0975, 0.7809, 0.5455], ["O", 0.6537, 0.4887, 0.8937], ["O", 0.9088, 0.1254, 0.6316], ["O", 0.5918, 0.7596, 0.8384], ["O", 0.6495, 0.1527, 0.9774], ["O", 0.327, 0.4257, 0.875], ["O", 0.0305, 0.3615, 0.8261], ["O", 0.127, 0.1514, 0.7912], ["O", 0.128, 0.1488, 0.8622], ["Nb", 0.2257, 0.7659, 0.7972], ["O", 0.5542, 0.0997, 0.5762], ["O", 0.7936, 0.6089, 0.8379], ["O", 0.3373, 0.2644, 0.825], ["O", 0.2008, 0.6743, 0.6058], ["O", 0.1047, 0.9152, 0.7432], ["O", 0.9436, 0.3649, 0.9833], ["Ta", 0.141, 0.429, 0.73], ["O", 0.1069, 0.4811, 0.6363], ["O", 0.6711, 0.1414, 0.8924], ["O", 0.8764, 0.3748, 0.4014], ["O", 0.2064, 0.3839, 0.7753], ["O", 0.0326, 0.2903, 0.9177], ["O", 0.5678, 0.9035, 0.8921], ["Nb", 0.1728, 0.2789, 0.8164], ["Ta", 0.7496, 0.7503, 0.86], ["Nb", 0.0538, 0.6491, 0.8929], ["O", 0.4088, 0.249, 0.9661], ["Ta", 0.9721, 0.2165, 0.6733], ["Nb", 0.41, 0.9004, 0.921], ["O", 0.3745, 0.5364, 0.6335]]}, "structure_after_r2scan": {"lattice_angstrom": [[11.361, 0.0, 0.0], [0.0, 11.361, 0.0], [0.0, 0.0, 36.594]], "sites_fractional": [["Ge", 0.0312, 0.0351, 0.3867], ["Ge", 0.24, 0.2442, 0.3893], ["Ge", 0.9788, 0.4699, 0.3831], ["Ge", 0.2844, 0.7666, 0.3865], ["Ge", 0.479, 0.9857, 0.3901], ["Ge", 0.7622, 0.276, 0.3858], ["Ge", 0.5092, 0.5107, 0.4063], ["Ge", 0.7245, 0.7289, 0.3897], ["Ge", 0.1273, 0.3697, 0.3464], ["Ge", 0.3735, 0.127, 0.3497], ["Ge", 0.1305, 0.877, 0.3509], ["Ge", 0.3906, 0.6112, 0.3518], ["Ge", 0.6086, 0.3886, 0.3522], ["Ge", 0.876, 0.1289, 0.3491], ["Ge", 0.6227, 0.8754, 0.3508], ["Ge", 0.8714, 0.6264, 0.3502], ["Ge", 0.9987, 0.2497, 0.3094], ["Ge", 0.2523, 1.0, 0.311], ["Ge", 0.0011, 0.7515, 0.3123], ["Ge", 0.2528, 0.5038, 0.3114], ["Ge", 0.5023, 0.2514, 0.3119], ["Ge", 0.75, 0.9997, 0.3119], ["Ge", 0.4983, 0.7482, 0.3117], ["Ge", 0.7461, 0.498, 0.3119], ["Ge", 0.125, 0.125, 0.2716], ["Ge", 0.375, 0.375, 0.2716], ["Ge", 0.125, 0.625, 0.2716], ["Ge", 0.375, 0.875, 0.2716], ["Ge", 0.625, 0.125, 0.2716], ["Ge", 0.875, 0.375, 0.2716], ["Ge", 0.625, 0.625, 0.2716], ["Ge", 0.875, 0.875, 0.2716], ["Ge", 0.0, 0.0, 0.2328], ["Ge", 0.25, 0.25, 0.2328], ["Ge", 0.0, 0.5, 0.2328], ["Ge", 0.25, 0.75, 0.2328], ["Ge", 0.5, 0.0, 0.2328], ["Ge", 0.75, 0.25, 0.2328], ["Ge", 0.5, 0.5, 0.2328], ["Ge", 0.75, 0.75, 0.2328], ["Ge", 0.125, 0.375, 0.194], ["Ge", 0.375, 0.125, 0.194], ["Ge", 0.125, 0.875, 0.194], ["Ge", 0.375, 0.625, 0.194], ["Ge", 0.625, 0.375, 0.194], ["Ge", 0.875, 0.125, 0.194], ["Ge", 0.625, 0.875, 0.194], ["Ge", 0.875, 0.625, 0.194], ["Ge", 0.0, 0.25, 0.1552], ["Ge", 0.25, 0.0, 0.1552], ["Ge", 0.0, 0.75, 0.1552], ["Ge", 0.25, 0.5, 0.1552], ["Ge", 0.5, 0.25, 0.1552], ["Ge", 0.75, 0.0, 0.1552], ["Ge", 0.5, 0.75, 0.1552], ["Ge", 0.75, 0.5, 0.1552], ["Ge", 0.125, 0.125, 0.1164], ["Ge", 0.375, 0.375, 0.1164], ["Ge", 0.125, 0.625, 0.1164], ["Ge", 0.375, 0.875, 0.1164], ["Ge", 0.625, 0.125, 0.1164], ["Ge", 0.875, 0.375, 0.1164], ["Ge", 0.625, 0.625, 0.1164], ["Ge", 0.875, 0.875, 0.1164], ["Ge", 0.0038, 0.9935, 0.0768], ["Ge", 0.2584, 0.2439, 0.0776], ["Ge", 0.9996, 0.4991, 0.0786], ["Ge", 0.2487, 0.7532, 0.0759], ["Ge", 0.4944, 0.0019, 0.0766], ["Ge", 0.7526, 0.2494, 0.0785], ["Ge", 0.4978, 0.5012, 0.0776], ["Ge", 0.7481, 0.7547, 0.0762], ["Ge", 0.1347, 0.3772, 0.0429], ["Ge", 0.385, 0.1333, 0.0339], ["Ge", 0.1306, 0.8804, 0.0336], ["Ge", 0.3724, 0.6243, 0.0373], ["Ge", 0.624, 0.3731, 0.0414], ["Ge", 0.8794, 0.1225, 0.0405], ["Ge", 0.6178, 0.8796, 0.0364], ["Ge", 0.8804, 0.6284, 0.0398], ["Ge", 0.0261, 0.2372, 0.0074], ["Ge", 0.2742, 0.9901, 0.9922], ["Ge", 0.0201, 0.7285, 0.9998], ["Ge", 0.2249, 0.5169, 0.0001], ["Ge", 0.5211, 0.261, 0.9936], ["Ge", 0.7223, 0.0391, 0.0034], ["Ge", 0.486, 0.7543, 0.9975], ["Ge", 0.7365, 0.5151, 0.0064], ["O", 0.0861, 0.2166, 0.646], ["O", 0.9509, 0.9732, 0.4227], ["O", 0.2735, 0.4376, 0.9614], ["O", 0.4465, 0.5256, 0.9158], ["Nb", 0.4776, 0.8561, 0.8423], ["Nb", 0.8953, 0.3605, 0.9353], ["Nb", 0.5997, 0.5577, 0.9382], ["O", 0.3704, 0.822, 0.8063], ["O", 0.1393, 0.6646, 0.6833], ["O", 0.9304, 0.3062, 0.5988], ["Nb", 0.0757, 0.6959, 0.7312], ["O", 0.1354, 0.4375, 0.5648], ["Ta", 0.9093, 0.1412, 0.5845], ["Ta", 0.8794, 0.8839, 0.4604], ["Nb", 0.6157, 0.1976, 0.5657], ["O", 0.678, 0.6594, 0.9076], ["O", 0.8236, 0.2779, 0.6742], ["Ta", 0.9773, 0.8672, 0.5346], ["O", 0.5268, 0.3935, 0.9617], ["O", 0.8465, 0.8097, 0.5094], ["Ta", 0.4112, 0.3535, 0.6185], ["O", 0.9933, 0.7471, 0.4523], ["O", 0.948, 0.0431, 0.7046], ["Nb", 0.6574, 0.2279, 0.6682], ["Nb", 0.1786, 0.602, 0.5539], ["O", 0.6481, 0.0836, 0.6798], ["O", 0.4708, 0.5018, 0.8363], ["O", 0.6247, 0.6233, 0.4049], ["O", 0.1209, 0.6202, 0.9823], ["O", 0.6543, 0.2853, 0.726], ["O", 0.9372, 0.9738, 0.5703], ["O", 0.5216, 0.9844, 0.946], ["O", 0.495, 0.2938, 0.6578], ["Nb", 0.9385, 0.9229, 0.7381], ["O", 0.5047, 0.3203, 0.7861], ["O", 0.3258, 0.6097, 0.546], ["O", 0.9236, 0.9881, 0.7912], ["O", 0.635, 0.2967, 0.8372], ["O", 0.2059, 0.5701, 0.8945], ["O", 0.7809, 0.8657, 0.9008], ["O", 0.3196, 0.3259, 0.4182], ["Nb", 0.3551, 0.576, 0.8699], ["O", 0.7798, 0.8355, 0.8265], ["O", 0.0313, 0.2727, 0.7152], ["Ta", 0.7403, 0.9657, 0.7962], ["Nb", 0.9554, 0.8577, 0.9139], ["O", 0.6176, 0.6114, 0.9908], ["Ta", 0.6721, 0.2843, 0.8884], ["O", 0.7641, 0.4842, 0.9595], ["O", 0.3752, 0.9486, 0.8781], ["O", 0.8384, 0.3471, 0.8715], ["O", 0.762, 0.0083, 0.4713], ["O", 0.5063, 0.3329, 0.5773], ["Nb", 0.3772, 0.354, 0.9295], ["O", 0.013, 0.5392, 0.8443], ["O", 0.6005, 0.1863, 0.505], ["O", 0.2345, 0.44, 0.6951], ["O", 0.0229, 0.0001, 0.9274], ["O", 0.6761, 0.2201, 0.6153], ["O", 0.9052, 0.709, 0.8809], ["Ta", 0.8872, 0.4302, 0.8308], ["Nb", 0.6455, 0.1183, 0.4626], ["O", 0.7179, 0.1334, 0.7874], ["O", 0.0715, 0.1715, 0.5699], ["O", 0.7827, 0.1617, 0.5526], ["O", 0.2634, 0.611, 0.8248], ["O", 0.1166, 0.1602, 0.976], ["O", 0.7737, 0.7987, 0.4299], ["O", 0.2574, 0.2361, 0.9145], ["O", 0.7989, 0.3838, 0.7889], ["O", 0.1541, 0.8719, 0.8252], ["O", 0.5309, 0.0426, 0.4329], ["O", 0.2447, 0.7077, 0.7471], ["Nb", 0.6695, 0.9783, 0.9182], ["O", 0.3873, 0.7329, 0.8845], ["O", 0.0939, 0.7717, 0.9036], ["Ta", 0.2011, 0.5528, 0.6489], ["O", 0.5001, 0.2766, 0.8904], ["O", 0.9275, 0.769, 0.7179], ["O", 0.1317, 0.1373, 0.4051], ["O", 0.943, 0.7836, 0.9615], ["O", 0.2734, 0.2776, 0.6084], ["Nb", 0.1066, 0.6341, 0.453], ["O", 0.0485, 0.5122, 0.4243], ["Ta", 0.0551, 0.9963, 0.8295], ["O", 0.362, 0.8576, 0.981], ["O", 0.0391, 0.527, 0.7364], ["O", 0.5809, 0.9555, 0.8156], ["O", 0.7586, 0.9077, 0.7507], ["O", 0.379, 0.8761, 0.4046], ["O", 0.7684, 0.2575, 0.932], ["O", 0.0148, 0.9479, 0.4928], ["O", 0.2355, 0.7008, 0.4282], ["Nb", 0.0994, 0.3126, 0.5977], ["O", 0.1325, 0.5819, 0.4988], ["O", 0.4956, 0.7291, 0.9492], ["O", 0.7684, 0.9839, 0.9606], ["O", 0.2586, 0.0048, 0.9431], ["O", 0.9551, 0.9439, 0.8639], ["O", 0.0605, 0.6941, 0.7848], ["Ta", 0.1339, 0.1346, 0.9223], ["O", 0.9707, 0.5081, 0.9211], ["Nb", 0.6634, 0.2858, 0.7751], ["Ta", 0.4599, 0.3374, 0.8389], ["O", 0.7106, 0.2257, 0.4296], ["O", 0.0875, 0.7534, 0.5469], ["O", 0.6536, 0.4398, 0.9023], ["O", 0.89, 0.0906, 0.6329], ["O", 0.5823, 0.7269, 0.8402], ["O", 0.6385, 0.1586, 0.9869], ["O", 0.3295, 0.399, 0.875], ["O", 0.0213, 0.323, 0.8239], ["O", 0.1241, 0.1129, 0.7917], ["O", 0.1213, 0.1165, 0.8631], ["Nb", 0.2194, 0.7368, 0.7964], ["O", 0.5376, 0.0724, 0.5722], ["O", 0.7829, 0.5693, 0.8382], ["O", 0.3292, 0.2347, 0.8274], ["O", 0.1795, 0.6411, 0.6065], ["O", 0.0918, 0.8824, 0.7457], ["O", 0.9362, 0.3439, 0.984], ["Ta", 0.1295, 0.3922, 0.7295], ["O", 0.0898, 0.4464, 0.6367], ["O", 0.6787, 0.1052, 0.8872], ["O", 0.8727, 0.3733, 0.4013], ["O", 0.2, 0.344, 0.774], ["O", 0.0133, 0.2555, 0.9197], ["O", 0.5659, 0.8677, 0.8935], ["Nb", 0.167, 0.2445, 0.8155], ["Ta", 0.7426, 0.7115, 0.8607], ["Nb", 0.0468, 0.6091, 0.8894], ["O", 0.4104, 0.22, 0.9606], ["Ta", 0.956, 0.1819, 0.6734], ["Nb", 0.4135, 0.8789, 0.9236], ["O", 0.3591, 0.504, 0.6326]]}, "definitions": "The barrier for holes is the channel's valence edge less the insulator's, and that for electrons is the insulator's conduction edge less the channel's. By our own rule, the glass's valence edge passes over one filled level for every 20 anions, which in oxides usually puts it 0.2 to 0.7 eV under the highest, and with nitrogen can put it further. Its conduction edge passes over up to as many empty levels that are spread over fewer than ten atoms.", "run_times": ["r²SCAN and HSE06 on the channel's crystal in our DFT code (8 atoms): 44 s on 16 vCPUs (Intel Xeon).", "melt, quench and vibrations of the glass with PET-MAD, 6 runs (98 atoms): 1,903 to 2,252 s each on 4 vCPUs (AMD EPYC).", "r²SCAN relaxation of the glass in our DFT code, 6 runs (98 atoms): 242 to 1,054 s each on 16 vCPUs (AMD EPYC, Intel Xeon).", "levels of the glass in our DFT code, once with HSE06 and twice with dielectric-dependent PBE0, 6 runs (98 atoms): 221 to 472 s each on 16 vCPUs (AMD EPYC, Intel Xeon).", "melt and quench of the insulator on the channel with PET-MAD, 10 runs (223 atoms): 529 to 1,405 s each on 16 vCPUs (AMD EPYC, Intel Xeon).", "r²SCAN relaxation of the stack in our DFT code, 10 runs (223 atoms): 254 to 591 s each on 16 vCPUs (AMD EPYC, Intel Xeon)."]}